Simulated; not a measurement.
{"formula": "ScNbO4", "space_group": "P2/c", "property": "point defect", "of": {"defect": "interstitial H"}, "method": {"name": "HSE06 supercell at one k-point, with the atoms relaxed from where r²SCAN left them after a search in PBEsol, and corrected for its size, with r²SCAN's changes of energy in a larger supercell of 240 atoms", "program": "VASP 6.6.1, with our DFT code for the band gap and the permittivities, and pydefect 0.10.1 for the correction", "known_error": "This sort of defect wasn't checked systematically, but donors' levels deeper than 0.1 eV were 0.3 eV from measured ones on average, and anion vacancies' 0.5 eV; those tests had no larger supercell and no relaxation in the hybrid."}, "notes": ["Charges from +1 to −3 were calculated, in a supercell of 96 atoms whose images lie 11.2 Å apart. There, at one mean-value k-point, away from Γ, VASP relaxed 26 defect structures with PBEsol, and then, with r²SCAN, the best at each charge that the defect held. A relaxation stops, often at its first step in the second functional, once it is predicted to gain under 4 meV more in the first or 8 meV in the second, and that gain is counted. One that runs out of steps may have up to 50 meV left. The size correction (after Kumagai and Oba) uses a static permittivity of 19 to 32 by axis.", "Only its likeliest places were calculated, so a lower one may have been missed. Only the nearest neighbours are listed, so longer bonds may be left out.", "In such a compound of Nb, HSE06's gap may be too wide as well as too narrow, and the levels' depths err with it.", "The remaining notes are on the crystal's structure and ground state.", "In a wide-gap oxide of Ti, V, Nb, Ta, Mo or W, the gap in r²SCAN is typically 0 to 15% below the measured edge of absorption, by our tests."], "caution": "Some of these results are doubtful; see the notes after them.", "structure": {"cell": {"a": 4.821, "b": 5.689, "c": 5.093, "beta": 91.08}, "sites": [["Sc", "2e", 0, 0.1824, 0.25], ["Nb", "2f", 0.5, 0.6838, 0.25], ["O", "4g", 0.236, 0.1144, 0.5928], ["O", "4g", 0.2815, 0.3937, 0.0621]], "relaxed_in": "r²SCAN", "starting_structure": "a calculated one from the Materials Project"}, "values": {"host_band_gap_eV": 5.21, "stable_charges": [1, 0], "further_charges_may_be_stable": true, "transition_levels": [{"charges": "+1/0", "above_valence_band_eV": 4.39, "below_conduction_band_eV": 0.81}], "capture_of_a_carrier": {"charge_before": 0, "captures": "hole", "zero_phonon_line_eV": 4.39, "relaxation_energy_eV": 1.01, "mean_phonon_energy_meV": 86, "huang_rhys_factor": 11.8, "classical_barrier_to_nonradiative_capture_eV": 2.82, "emission_peak_if_radiative_eV": 3.38, "emission_width_at_300_K_eV": 0.72}}, "ground_state": {"method": "r²SCAN", "program": "our DFT code", "energy_above_hull_meV_per_atom": 0, "magnetic_order": "none"}, "notes_on_the_results": {"notes": ["VASP then relaxed the perfect cell and six of the defect's structures in HSE06, on the same lattice. The perfect cell's atoms moved by up to 0.02 Å, which gained 0.12 eV, and the defect's structures were given the same moves beforehand. The valence-band top is the perfect cell's highest level, moved by r²SCAN's step from its k-point to the true top. The gap of 5.21 eV is HSE06's by our DFT code on r²SCAN's structure, plus the 0.08 eV by which relaxing widened it at the cell's k-point.", "The study in r²SCAN has these doubts. A charge more negative than −1 would be unusual for this defect, and isn't counted. Its last electrons may be trapped on the host's atoms beside it. By this method an electron also traps itself in the perfect crystal, by 0.40 eV, so no more than the rest of its depth binds it to the defect. Whether a charge more negative than 0 is stable isn't known, since that turns on an energy that this method can't give. The hybrid started only from its structures, so a level beside a charge of −3 isn't settled here either.", "With r²SCAN, VASP also relaxed the states that are stable or nearly so in a larger supercell, of 240 atoms whose images lie 15.4 Å apart, and corrected them likewise. That changed their energies by −0.01 eV at +1, +0.01 eV at 0, 0.00 eV at −1, +0.04 eV at −2 and +0.08 eV at −3. HSE06 wasn't run in that cell, and its energies at those charges are given the same changes.", "As the Fermi level rises through the gap, the defect's charge seems to go from +1 to 0, then −3. (+1/0) lies 4.39 eV above the valence-band top and 0.81 eV below the conduction-band bottom. (0/−3) isn't settled, and came out 4.73 eV above the valence-band top and 0.48 eV below the conduction-band bottom. It takes more than one electron at once (negative U), and there the charge −1 lies 0.27 eV higher and −2 lies 0.20 eV higher.", "Counting from the valence-band top, the study from r²SCAN's energies, in HSE06's gap of 5.13 eV on r²SCAN's structure, has (+1/0) at 4.36 eV; (0/−3) at 4.62 eV. That study's energy at a charge of 0 isn't plain r²SCAN's, whose self-interaction tends to spread a carrier. The trapped electron's energy is taken from its orbital, as calculated in the same structure without that carrier. Not all of that study's levels are settled.", "At a charge of +1, it has 1 O at 1.01 Å. At a charge of 0, with one unpaired electron and 86% of the atoms' spin on one Nb, it has 1 O at 1.00 Å. At a charge of −3, it has 2 Nb at 1.89 to 2.07 Å, 2 O at 2.06 to 2.17 Å and 1 Sc at 2.18 Å, and one O atom has moved 0.9 Å away from it.", "At a charge of −1 it can rearrange, but the best such structure that was found misses being stable by 0.27 eV where it comes nearest: it has 1 Nb at 1.76 Å, 2 O at 2.01 to 2.05 Å and 1 Sc at 2.05 Å.", "The defect's own relaxation in HSE06 gained 0.02 eV at +1, 0.02 eV at 0, 0.02 eV at −1, 0.03 eV at −2 and 0.03 eV at −3. With self-interaction taken out, the study in r²SCAN traps an electron 0.77 eV from the conduction-band bottom, at a charge of 0. Methods can differ by half an eV or more on such a carrier, even on one structure.", "From H₂ gas at 1000 K and 1 bar, whatever else that would form, H⁺ costs −2.58 eV with the Fermi level at the valence-band top.", "At a charge of 0 the defect can capture a hole from the valence-band top, which frees 4.39 eV. The atoms then move, by 1.6 amu^½ Å in mass-weighted distance, and give 1.01 eV to phonons, so the emission peaks at 3.38 eV. Of that relaxation, 0.27 eV is the correction for the cell's size, mostly for the ions' polarisation beyond it. The motion and its forces are only those within the cell. By the forces that set off that motion, the phonons' mean energy is 86 meV, and so the Huang–Rhys factor is 12. That makes the band 0.69 eV wide at half its height in the cold, and 0.72 eV at 300 K. The two states' parabolas cross 2.8 eV up, which is the classical barrier to capture without light. Any error in HSE06's gap passes into these energies. Stiff modes rule the phonons' mean energy, so the Huang–Rhys factor is a lower bound. In our one test, HSE06 put the emission of C in GaN 0.6 eV too low."]}, "run_times": {"this_property": ["Our DFT code, r²SCAN single point (12 atoms, 72 k-points): 7 s on 4 vCPUs (AMD EPYC).", "Our DFT code, HSE06 single point with band energies (12 atoms, 40 k-points, bands at 12 k-points): 70 s on 16 vCPUs (AMD EPYC).", "Our DFT code, r²SCAN single point with band energies (12 atoms, 144 k-points, bands at 4 k-points): 11 s on 4 vCPUs (AMD EPYC).", "Our DFT code, r²SCAN DFPT Γ-point phonons, permittivity and Born charges with their ground state (12 atoms, 72 k-points, further k-points of its own for the field's response): 17 s on 16 vCPUs (AMD EPYC).", "pydefect, finite-size charge corrections, 45 runs: 2 to 4 s each on 4 vCPUs, summing to 1.8 min.", "Its runs, timed or not, include those on the perfect crystal, and the semilocal search for the defect's structures."]}}